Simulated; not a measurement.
{"formula": "La2RhIr3Ga4", "space_group": "P-4m2", "property": "optical response and colour of a metal", "method": {"name": "r²SCAN", "program": "dft", "known_error": "In our tests on 21 metals, its reflectance near 633 nm missed the measured one by 4 percentage points in the median, but by 19 to 28 in copper, TiN and AuAl₂, and in an earlier test by 38 in VN."}, "notes": ["The spectrum is that of independent particles, without local fields or spin–orbit coupling. The free electrons' damping isn't calculated, but taken as 0.1 eV. The transitions between bands are smeared by 0.1 eV, and their lifetimes, which would smooth peaks and dips, are left out.", "A reflectance is a flat surface's at normal incidence, and the colour is that of its mirror reflection in daylight. They and ε are means over polarisations. The film is free-standing and has that mean ε, and the sunlight is AM1.5G. The sphere is far smaller than the wavelength, and a value for a range is a mean over photon energy. The dip is the lowest clear local minimum from 390 to 750 nm, and its place is only rough.", "r²SCAN misplaces the f levels of La, so the transitions from or to them are unreliable.", "The lowest plasmon is taken as the first energy at which ε₁ rises through zero with an ε₂ under 2, or under 5 if that zero is sharp. The strongest peak of energy loss can lie far higher. Over 8 eV ε₁ often grazes zero, so the plasmon can be many eV wide, and another zero could have counted. Its energy hasn't been tested against measurement."], "values": {"unscreened_plasma_energy_of_free_electrons_eV": 3.66, "least_unscreened_plasma_energy_over_polarisations_eV": 2.84, "polarisation_of_plasmon_and_onset": "across c", "lowest_plasmon_eV": 13.6, "interband_onset_eV": null, "reflectance_percent": {"450 nm": 54, "550 nm": 55, "633 nm": 52, "650 nm": 53}, "permittivity_at_633_nm": {"ε1": 2.0, "ε2": 20}, "dip_in_reflectance": {"wavelength_nm": 630, "reflectance_percent": 52}, "interband_ε2": {"0.5 eV": 45, "0.75 eV": 43, "1 eV": 33, "1.25 eV": 26, "1.5 eV": 30, "2 eV": 20, "3 eV": 15, "5 eV": 7.3}, "colour_CIELAB": {"L*": 79, "a*": -2, "b*": 0, "C*": 2}, "sunlight_absorbed_by_an_opaque_piece_percent": 42, "daylight_through_a_10_nm_film_percent": 21, "width_of_hyperbolic_range_eV": 0.0, "absorption_of_a_small_sphere_in_water_um2_per_um3": {"400 to 700 nm": 14, "700 to 1350 nm": 4.9}, "mean_interband_ε2_from_800_to_2500_nm": 35}, "structure": {"cell": {"a": 4.321, "c": 10.127}, "sites": [["La", "2g", 0, 0.5, 0.2403], ["Rh", "1a", 0, 0, 0], ["Ir", "1b", 0.5, 0.5, 0], ["Ir", "2g", 0, 0.5, 0.6302], ["Ga", "1c", 0.5, 0.5, 0.5], ["Ga", "1d", 0, 0, 0.5], ["Ga", "2g", 0, 0.5, 0.8782]], "relaxed_in": "r²SCAN", "starting_structure": "a calculated one from the Alexandria database"}, "ground_state": {"method": "r²SCAN", "program": "dft", "energy_above_hull_meV_per_atom": 0, "magnetic_order": "none"}, "notes_on_the_results": {"notes": ["The free electrons' plasma energy is 3.66 eV (4.0 across c and 2.8 along c). The plasmon is given for light polarised across c, where the crystal conducts best. That polarisation's ε₁ first rises through zero at 0.92 eV, but with an ε₂ of 29 that is too damped to count as a plasmon. The lowest zero that is sharp, or has little loss, is the plasmon at 13.60 eV.", "For light polarised across c, the ε₂ of the transitions between bands is already over 1 at 0.3 eV, the lowest energy that is looked at, so no onset is given. A clear window, in which it stays under 1 just above the plasmon, is looked for only where the plasmon lies under 5 eV.", "The absorption of a small sphere of it in water has no strong, clear peak between 0.5 and 5 eV, but rises to 68 μm² per μm³ by 5 eV. The sphere's plasmon needs ε₁ near −3.5 and a small ε₂.", "From 5.50 eV to 7.92 eV, ε₁ is negative for one polarisation and positive for another, and that is the widest of several such stretches. But to count as hyperbolic it has to be larger in size than ε₂ in both, and no such range is 0.05 eV wide. Within that stretch it comes nearest at 7.08 eV, where ε is 1.2 + 5.6i across c and −1.2 + 5.5i along c."]}, "run_times": {"this_property": ["r²SCAN single point with independent-particle optics (10 atoms, 294 k-points, 147-point k-mesh for the optics, 175 bands, k·p interpolation between the k-points): 58 s on 4 vCPUs (AMD EPYC)."]}}